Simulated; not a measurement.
{"formula": "ZnInRhO4", "space_group": "Imma", "property": "lattice thermal conductivity", "of": {"temperature_K": 600}, "method": {"name": "the phonons' Boltzmann equation with three-phonon, four-phonon and isotope scattering, and wave-like tunnelling between branches, on forces from r²SCAN", "program": "The DFT code, phono3py 4.13 and FourPhonon 1.3, with our own scripts for the force constants", "known_error": "In our test of r²SCAN near 300 K on 44 crystals that are bonded in three dimensions, it lay typically 13% above single crystals' measured values and 50% above polycrystals', and one in ten was off by a factor of 2."}, "notes": ["The crystal is taken as perfectly ordered, and any mixing of its elements on one kind of site, as in a solid solution, would usually lower the conductivity, and greatly if their masses differ widely.", "The conductivity is a mean over directions, for the perfect lattice as it is at 0 K, whether or not that survives to this temperature.", "The force constants were fitted to the forces in 100 randomly displaced supercells, with Born charges found by perturbation theory with r²SCAN.", "The strongest bonds set the cubic forces' share, which says little of a loosely held atom.", "The carriers' medians are weighted by the heat that each mode carries, and that of the free path needn't be the product of the other two. These medians follow whichever modes still carry the heat, so more scattering can raise them.", "Branches are counted from the lowest at each wavevector.", "The phonons' mesh has 490 wavevectors, and a listed mode's share of the heat is that of all its equivalent wavevectors together. The modes nearest Γ also stand for the longer waves that the mesh misses, so their shares, and those of the lowest frequencies, depend on the mesh.", "Tunnelling between branches is in the conductivity, and is left out of the shares of the heat and of the medians.", "An element's sites are numbered in the order in which the structure lists them.", "Wavevectors q are in the reciprocal axes of the conventional cell.", "The remaining notes are on the crystal's structure and ground state.", "The gap of an oxide of Zn, Cd, In or tetravalent Sn in r²SCAN is often half the real one."], "values": {"conductivity_W_per_m_K": 9.7, "conductivity_by_axis_W_per_m_K": {"a": 11, "b": 9.0, "c": 9.1}, "isotopically_pure_conductivity_W_per_m_K": 9.8, "conductivity_in_100_nm_grains_W_per_m_K": 5.8, "conductivity_by_axis_within_one_100_nm_grain_W_per_m_K": {"a": 6.7, "b": 5.5, "c": 5.1}, "frequency_below_which_heat_is_carried_in_100_nm_grains_cm-1": {"50%": 78, "90%": 216}, "percent_of_heat_by_the_lowest_three_branches_in_100_nm_grains": 67, "lattice_thermal_diffusivity_mm2_per_s": 3.0, "isochoric_heat_capacity_MJ_per_m3_K": 3.26, "heat_carriers": {"median_free_path_nm": 59, "median_speed_km_per_s": 2.8, "median_lifetime_ps": 18, "percent_of_heat_capacity_that_carries_half_the_heat": 0.73}, "frequency_below_which_heat_is_carried_cm-1": {"50%": 57, "90%": 180}, "percent_of_heat_by_frequency_cm-1": {"0 to 25": 15, "25 to 50": 27, "50 to 75": 23, "75 to 100": 13, "100 to 125": 4, "125 to 150": 4, "150 to 175": 3, "175 to 200": 3, "200 to 225": 2, "225 to 250": 1, "over 250": 4}, "percent_of_heat_by_branch": {"1": 33, "2": 33, "3": 14, "4": 2, "5": 3, "6": 1, "7 to 42": 15}, "modes_that_carry_the_most_heat": [{"branch": 2, "at": "q = (1/7, 0, 0)", "equivalent_wavevectors": 2, "frequency_cm-1": 23, "speed_km_per_s": 3.0, "lifetime_ps": 200, "percent_of_heat": 3.5}, {"branch": 1, "at": "q = (0, 0, 1/5)", "equivalent_wavevectors": 2, "frequency_cm-1": 22, "speed_km_per_s": 2.9, "lifetime_ps": 200, "percent_of_heat": 3.3}, {"branch": 2, "at": "q = (1/7, 1/7, 1/5)", "equivalent_wavevectors": 8, "frequency_cm-1": 42, "speed_km_per_s": 3.1, "lifetime_ps": 44, "percent_of_heat": 2.6}, {"branch": 1, "at": "q = (0, 1/7, 0)", "equivalent_wavevectors": 2, "frequency_cm-1": 21, "speed_km_per_s": 2.7, "lifetime_ps": 170, "percent_of_heat": 2.5}, {"branch": 2, "at": "q = (1/7, 1/7, 0)", "equivalent_wavevectors": 4, "frequency_cm-1": 36, "speed_km_per_s": 3.2, "lifetime_ps": 70, "percent_of_heat": 2.5}, {"branch": 1, "at": "q = (1/7, 0, 0)", "equivalent_wavevectors": 2, "frequency_cm-1": 21, "speed_km_per_s": 2.8, "lifetime_ps": 140, "percent_of_heat": 2.2}, {"branch": 1, "at": "q = (0, 1/7, 1/5)", "equivalent_wavevectors": 4, "frequency_cm-1": 30, "speed_km_per_s": 2.7, "lifetime_ps": 84, "percent_of_heat": 2.1}, {"branch": 1, "at": "q = (1/7, 1/7, 0)", "equivalent_wavevectors": 4, "frequency_cm-1": 32, "speed_km_per_s": 2.9, "lifetime_ps": 71, "percent_of_heat": 2.1}], "heat_capacity_weighted_anharmonic_linewidth_percent_of_frequency": 2.0, "cubic_forces_at_classical_thermal_displacements_percent_of_harmonic": 23, "four_phonon_percent_of_heat_carrying_phonons_scattering": 10, "tunnelling_percent_of_conductivity": 4}, "structure": {"cell": {"a": 6.138, "b": 6.215, "c": 8.686}, "sites": [["Zn", "4e", 0, 0.25, 0.6192], ["In", "4a", 0, 0, 0], ["Rh", "4c", 0.25, 0.25, 0.25], ["O", "8h", 0, 0.0243, 0.2501], ["O", "8i", 0.2402, 0.25, 0.0122]], "relaxed_in": "r²SCAN", "starting_structure": "a calculated one from the Alexandria database"}, "ground_state": {"method": "r²SCAN", "program": "dft", "energy_above_hull_meV_per_atom": 30, "magnetic_order": "none"}, "notes_on_the_results": {"notes": ["The conductivity would be 12% higher without four-phonon scattering, and unchanged in the relaxation-time approximation.", "Our own correction for the longest sound waves, which phono3py's mesh samples poorly, gives 15% of the conductivity.", "The grains' walls are taken to scatter every phonon. The conductivity in grains includes 0.44 W/(m K) of tunnelling, which was calculated again with the walls' scattering added to the modes' widths. The values by axis within one grain include tunnelling.", "Tunnelling isn't calculated again for the mean values without four-phonon scattering and with one isotope of each element, but is held at 0.43 W/(m K).", "By the fitted force constants, the lowest optical mode at Γ is 106 cm⁻¹, with 75% of its kinetic energy on In and 15% on Rh; and the lowest mode of the waves that double the cell, at q = (1/2, 0, 1/2), is 74 cm⁻¹, moving the atoms mostly along b, with 72% of its kinetic energy on In, 14% on O (11% on O2) and 11% on Zn. A mode can be low because its atoms are heavy, so these shares needn't show which atom is held most loosely.", "A separate calculation of its harmonic spectrum, by frozen waves, found no imaginary mode at its own wavevectors."]}, "run_times": {"this_property": ["Drawing of randomly displaced supercells: 3 s on 4 vCPUs (AMD EPYC).", "r²SCAN single point, 90 runs: from 9 s (56 atoms, 9 k-points) to 35 s (70 atoms, 3×3×3 k-mesh) on 16 vCPUs (AMD EPYC), summing to 21 min.", "r²SCAN single point, 14 runs (42 atoms, 12 k-points): 20 to 27 s each on 4 vCPUs (AMD EPYC), summing to 5.6 min.", "r²SCAN DFPT permittivity and Born charges with their ground state (14 atoms, 5×5×5 k-mesh, further k-points of its own for the field's response): 53 s on 16 vCPUs (AMD EPYC).", "phono3py and FourPhonon, phonon Boltzmann transport with three-phonon scattering and randomly sampled four-phonon processes, after a fit of force constants to given forces (14 atoms, 490 three-phonon q-points): 3.3 min on 16 vCPUs (AMD EPYC).", "Together these used 7.0 vCPU-hours."]}}